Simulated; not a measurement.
{"formula": "LiCoMnO4", "space_group": "Imma", "property": "magnetic ground state among collinear orders", "method": {"name": "r²SCAN+U (U = 2.3 eV on Co and 1.7 eV on Mn)", "program": "dft", "known_error": "On oxides and halides with a U in our tests, it told rightly whether a magnet has a net moment or is an antiferromagnet in 158 of 184, missed measured ordered moments by 0.3 μB on average, and gave an order to 10 of 11 that really have none. Its competing phases and elements may have used any of our builds. Put on one zero, their energies agreed within 0.13 meV per atom in nine of ten, but about one magnetic run in fifty ended in another state."}, "notes": ["The moments are spins alone, and a site's is that within a sphere whose radius is about 0.4 of its atom's shortest bond.", "In our tests on oxides, the gap in r²SCAN with a U missed measured ones by 0.5 eV on average, and was about as often too wide as too narrow."], "caution": "Some of these results are doubtful; see the notes after them.", "structure": {"cell": {"a": 5.684, "b": 5.709, "c": 7.999}, "sites": [["Li", "4e", 0, 0.25, 0.6286], ["Co", "4c", 0.25, 0.25, 0.25], ["Mn", "4a", 0, 0, 0], ["O", "8h", 0, 0.0269, 0.236], ["O", "8i", 0.2231, 0.25, 0.0105]], "relaxed_in": "r²SCAN+U (U = 2.3 eV on Co and 1.7 eV on Mn)", "starting_structure": "a calculated one from the Open Quantum Materials Database"}, "values": {"magnetic_order": "antiferromagnetic", "kind_of_order_is_decided_in_this_method": true, "net_moment_μB_per_formula_unit": 0.0, "site_moments_μB": {"Mn": [2.66, -2.66]}, "list_of_orders": [{"order": "the ground state's order (spins opposed in none of the Mn–Mn pairs at 2.86 Å, all at 4.91 Å, 4/5 at 5.68 Å and none at 5.71 Å)", "energy_meV_per_magnetic_atom": -1.5}, {"order": "spins opposed in none of the Mn–Mn pairs at 2.86 Å, half at 4.91 Å, 3/5 at 5.68 Å and none at 5.71 Å", "energy_meV_per_magnetic_atom": -0.7}, {"order": "parallel spins", "energy_meV_per_magnetic_atom": 0}, {"order": "spins opposed in half of the Mn–Mn pairs at 2.86 Å, half at 4.91 Å, 3/5 at 5.68 Å and all at 5.71 Å", "energy_meV_per_magnetic_atom": 1.0}, {"order": "spins opposed in all of the Mn–Mn pairs at 2.86 Å, none at 4.91 Å, 4/5 at 5.68 Å and none at 5.71 Å", "energy_meV_per_magnetic_atom": 5.9}]}, "ground_state": {"method": "r²SCAN+U", "program": "dft", "energy_above_hull_meV_per_atom": 0}, "notes_on_the_results": {"notes": ["By their coarse meshes of k-points, the list's energies can be several meV off.", "The crystal's relaxation began in space group C2/c with 14 atoms in the primitive cell, and ended within 0.03 Å of the higher symmetry of space group Imma.", "Learned potentials relaxed some other structures of this formula and put them higher, and DFT didn't calculate them, so one may still be lower.", "Spins are parallel out to 2.85 Å, and opposed in all of the Mn–Mn pairs at 4.91 Å and in 4/5 at 5.68 Å. The spins form alternating (001) layers, 4.0 Å apart.", "This is the lowest state found from 14 collinear starts. The list's distances and energies, per Mn, are from rougher runs with fewer k-points, on the structure relaxed from parallel spins. With the two compared states relaxed and with the full k-points, this state lies 1.5 meV per Mn below parallel spins. The list leaves out further states, from +1.2 up.", "A run that starts from free atoms' orbitals, with high parallel spins, ends instead in another insulating state. That lies 152 meV per atom above the lowest state that a search of the orbitals finds, with both on a starting guess that a learned potential had relaxed and DFT hadn't."]}}